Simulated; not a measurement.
{"formula": "NaVO3", "space_group": "Pnma", "property": "spin–orbit splittings at the band edges", "method": {"name": "r²SCAN with spin–orbit coupling", "program": "dft", "known_error": "In our tests on 11 semiconductors with no atom heavier than tellurium, r²SCAN's split-off energies were typically 5% under the measured ones (in Carrier and Wei, arXiv:cond-mat/0403409), while its gaps are usually too narrow, and its spin splittings have had only one test against measurement (Sakano et al., arXiv:1205.3005)."}, "notes": ["The bands, and so the gap, were made self-consistent with spin–orbit coupling, with no atom moved.", "The crystal has an inversion, which with time reversal keeps every level twofold, so no band's spins are split.", "Coordinates of k are in the reciprocal axes of the conventional cell.", "The remaining notes are on the crystal's structure and ground state.", "A real form can lie above another if it is made at high pressure or temperature. DFT can also misrank two forms, as r²SCAN puts rutile above anatase, and hcp Co above bcc.", "In a chromate or an alkali metal's vanadate, the gap in r²SCAN can be too wide, as four were by 15 to 23% in our tests."], "structure": {"cell": {"a": 14.3, "b": 3.591, "c": 5.336}, "sites": [["Na", "4c", 0.1722, 0.25, 0.1171], ["V", "4c", 0.4142, 0.25, 0.0749], ["O", "4c", 0.0524, 0.25, 0.4997], ["O", "4c", 0.3152, 0.25, 0.9128], ["O", "4c", 0.3893, 0.25, 0.373]], "relaxed_in": "r²SCAN", "starting_structure": "a measured one from the Crystallography Open Database"}, "values": {"r²SCAN_gap_without_the_coupling_eV": 3.37, "r²SCAN_gap_with_the_coupling_eV": 3.37, "valence_top_at": "Γ", "conduction_bottom_at": "near k = (0, 0.44, 0)", "valence_spin_splitting_meV": 0, "valence_spin_splitting_coefficient_α_eV_Å": 0, "conduction_spin_splitting_meV": 0, "conduction_spin_splitting_coefficient_α_eV_Å": 0}, "measured": ["Measured on NaVO3 (C2/c): band gap 3.1 eV (powder, 295 K, diffuse reflectance)."], "ground_state": {"method": "r²SCAN", "program": "dft", "energy_above_hull_meV_per_atom": 10, "magnetic_order": "none"}, "notes_on_the_results": {"notes": ["Without the coupling, neither edge is a threefold level that lies clear of the other bands, so no split-off energy is given.", "The remaining notes are on the crystal's structure and ground state.", "The crystal lies 10 meV per atom above another structure of this formula, one from the Materials Project in space group C2/c."]}, "run_times": {"this_property": ["r²SCAN+SOC single point with band energies (20 atoms, 40 k-points, with a search for the band edges over many further k-points): 11 s on 16 vCPUs (AMD EPYC)."]}}